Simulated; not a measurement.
{"formula": "RuIrBi6", "space_group": "C2/m", "property": "Mössbauer parameters", "of": {"nucleus": "99Ru"}, "method": {"name": "r²SCAN+rVV10", "program": "dft", "known_error": "In our tests its isomer shifts missed 11 measured ones by 0.06 mm/s on average, of a range of 1.9."}, "notes": ["The parameters are for atoms at rest. Velocities are for the γ ray of 89.4 keV. The coupling is eQVzz, for the excited level's tabulated quadrupole moment Q of +231 mb (Stone, IAEA, INDC(NDS)-0833, 2021).", "The isomer shift is against Ru metal, from the density at the nucleus by a straight line that is fitted to the measured shifts of 11 sites. Four of those are complex ions, which we calculated in salts of our own choice. We haven't compared this nucleus's calculated couplings with measured ones.", "Spin–orbit coupling is left out, which can move the gradients at and beside Ir and Bi. In our tests it moved some heavy elements' by next to nothing, and Bi's in Bi₂Se₃ by over half."], "caution": "The crystal's structure or ground state is in some doubt; see the notes after the results.", "structure": {"cell": {"a": 13.631, "b": 9.671, "c": 9.663, "beta": 134.78}, "sites": [["Ru", "4e", 0.25, 0.25, 0], ["Ir", "4f", 0.25, 0.25, 0.5], ["Bi", "4i", 0.16, 0, 0.5035], ["Bi", "4i", 0.17, 0, 0.8294], ["Bi", "8j", 0.0016, 0.3423, 0.6664], ["Bi", "8j", 0.1575, 0.1657, 0.1567]], "relaxed_in": "r²SCAN+rVV10", "starting_structure": "a calculated one from the Alexandria database"}, "values": {"sites": {"Ru": {"isomer_shift_mm_per_s": -0.59, "quadrupole_coupling_mm_per_s": 0.19, "Vzz_1e21_V_per_m2": 2.41, "asymmetry": 0.29, "Vzz_axis": "at 55° to its shortest bond (to Bi)"}}}, "ground_state": {"method": "r²SCAN+rVV10", "program": "dft", "energy_above_hull_meV_per_atom": 68, "magnetic_order": "none"}, "notes_on_the_results": {"notes": ["By Löwdin's projections, Ru's d orbitals hold 7.64 electrons, and dxy + dx²−y² − (dxz + dyz)/2 − dz² is +0.01, with z along the axis of Vzz. These counts move charge from anions to cations, so they compare only between sites with like neighbours, and to about 0.03 electron. A positive imbalance makes Vzz more positive, but uneven p orbitals, which aren't counted, often outweigh it.", "The remaining notes are on the crystal's structure and ground state.", "Spin–orbit coupling takes the ground state's density of states at the Fermi level from 0.89 to 0.58 per eV per atom. So large a change may come from a sharp peak, and is then unreliable."]}, "run_times": {"this_property": ["r²SCAN+rVV10 single point with electric field gradients, 2 runs (16 atoms): 30 s (448 k-points) and 31 s (192 k-points) on 16 vCPUs.", "r²SCAN+rVV10 single point (16 atoms, 192 k-points): 64 s on 16 vCPUs (Intel Xeon).", "Together these used 33 vCPU-minutes."]}}